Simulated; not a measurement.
{"fragment": "CH3C(CH2)NC", "formula": "C4H5N", "face": "Ni(111)", "about": "Part of a network of reactions for the thermal atomic layer deposition of Ni on itself. The slab was cut from the crystal at rev-vdW-DF2's lattice (a = 3.497 Å), and is 6.1 Å thick, with its lowest 50% of atoms held. It's a magnet in rev-vdW-DF2, with up to 0.7 μB on an atom, and the learned potentials that proposed its structures take no spin. In rev-vdW-DF2's tests of this slab with Cl, CO and an adatom, a finer k-mesh than the energies' moved an energy of adsorption by up to 0.01 eV (0.8%), a wider cell (where the site was the same) by 0.007 eV (0.4%), and more held layers by 0.01 eV (0.6%), where the percentages are of those energies' mean size. r²SCAN+rVV10 makes the clean slab a stronger magnet than rev-vdW-DF2 does (0.81 μB an atom against 0.65), and can stand apart on it: counted from CH₄ and H₂, it puts a C atom 0.48 eV higher, against at most 0.13 on the pure metals without spin.", "method": "Plane-wave PAW DFT. rev-vdW-DF2 made the structures and vibrations, from starts that learned potentials proposed, and r²SCAN+rVV10, optB88-vdW and RPBE are single points on those structures. optB88-vdW is close kin to rev-vdW-DF2, so their agreement shows little, and RPBE has no dispersion, so it binds large fragments too weakly. A star marks what is adsorbed. Each fragment is alone in its cell on a clean face, where a film that grows is crowded and rough. Energies are electronic, with no zero-point energy unless they say so. The slab is Ni64, with its lowest 32 atoms held, in a cell of 0.85 nm² by 25 Å, with a dipole correction. Its k-mesh is 2×2 shifted for structures and 3×3 shifted for energies, which are extrapolated from a Gaussian smearing of 0.2 eV. Each energy had a search for lower electronic states. rev-vdW-DF2's also tested for a magnet, and the other methods have spin only where it found one. Free molecules and solids were relaxed in rev-vdW-DF2 too, in cells and meshes of their own, and each method has one cutoff for them and the slab. Atoms count as bonded within 1.22 times the sum of their covalent radii plus 0.1 Å, and hollows of different stacking aren't told apart. Wavenumbers are with the slab held still, so by the reduced mass the stretch of a bond to one of its atoms is too low, by up to about half where that atom is much the lighter.", "search": "The learned potential PET-MAD relaxed 112 starts, which were made by docking it at random sites. It then tried 96 changes to the lowest. Another learned potential relaxed 144 more starts. DFT relaxed 5 of the proposed structures.", "known_errors": ["Against 9 binding energies of H, O and small molecules on Ru, Rh and Ir, derived from measurements, the mean absolute error was 0.33 eV (29% of the mean size) in rev-vdW-DF2, 0.49 (43%) in r²SCAN+rVV10, 0.33 (29%) in optB88-vdW and 0.29 (25%) in RPBE. In rev-vdW-DF2, all of them were too strong. RPBE's error is mostly that of NH₃ and two alkanes, which it binds too weakly or not at all. In rev-vdW-DF2, 7 differences between them of over 0.2 eV (0.61 on average) were 25% off, and 100% had the right sign. So rev-vdW-DF2 missed our pass mark (0.2 eV and 25%, with differences under 50% off and 85% right in sign). Trends between faces are barely tested. No measured case had a halogen, a precursor or a large ligand, or was on Mo or a compound.", "A random 75 early fragments were searched again, about three times as hard and from another seed. In rev-vdW-DF2 that found a state over 0.1 eV lower (3% of a mean formation energy) in 6 of them, by at most 0.8 eV. The larger ones among them had had about 50 to 65 starts on PET-MAD, where later ones have 112."], "first_starts_that_became_something_else_on_PET-MAD": {"CH3C(N)CH2C*": 1}, "formation_energy_eV": {"reaction": "4 CH4(g) + NH3(g) → CH3C(CH2)NC* + 7 H2(g)", "rev-vdW-DF2": 4.27, "r²SCAN+rVV10": 4.84, "optB88-vdW": 4.28, "RPBE": 6.16, "range": "1.89 eV, 39% of their mean size (0.57 eV without RPBE)", "signs": "agree"}, "in_rev-vdW-DF2": {"bonded": "C to 3 Ni; N to 1 Ni; C to 1 Ni; C to 2 Ni", "bonds_to_the_slab_Å": {"C1–Ni(s)": [1.85, 1.85, 1.95], "N2–Ni(s)": [2.19], "C3–Ni(s)": [2.1], "C4–Ni(s)": [2.08, 2.31]}, "own_bonds_Å": {"C1–N2": 1.29, "N2–C3": 1.41, "C3–C4": 1.44, "C3–C7": 1.5}, "bader_charge_e": -0.61, "bader_charges_e": {"C1": 0.22, "N2": -1.14, "C3": 0.32, "C4": -0.21, "C7": 0.04}, "work_function_eV": {"clean": 5.33, "with_it": 4.66}, "d_band_centre_of_the_bonded_atoms_when_clean_eV": -1.46, "moment_of_the_cell_μB": {"clean": 41.45, "with_it": 39.64}, "largest_move_of_a_slab_atom_Å": 0.19, "wavenumbers_cm-1": "83 128 153 202 213 251 313 401 422 452 469 569 684 775 881 962 977 997 1210 1248 1354 1374 1386 1413 1425 2874 2921 2985 3030 3040", "poses_and_their_eV_above_it_on_the_structures_mesh": [["C to 3 Ni; N to 1 Ni; C to 1 Ni; C to 2 Ni", 0.0], ["C to 3 Ni; N to 1 Ni; C to 1 Ni; C to 2 Ni", 0.02], ["C to 3 Ni; N to 1 Ni; C to 1 Ni; C to 2 Ni", 0.08], ["C to 3 Ni; C to 2 Ni; H to 1 Ni", 0.13], ["C to 3 Ni; C to 2 Ni; H to 1 Ni", 0.15]], "structure_Å": "C1 0.00 0.00 1.21; N2 0.59 0.79 2.06; C3 0.30 2.16 2.18; C4 -1.02 2.69 1.94; H5 -1.86 1.98 2.04; H6 -1.20 3.66 2.41; C7 1.28 2.91 3.04; H8 2.32 2.67 2.76; H9 1.13 2.63 4.09; H10 1.13 4.00 2.94; Ni(s) 1.42 0.64 0.04; Ni(s) 0.09 -1.52 0.16; Ni(s) -1.23 0.54 -0.05; Ni(s) 0.11 2.78 0.19; Ni(s) -2.36 2.74 0.06"}, "run_times": ["a search for a fragment's poses with the learned potential PET-MAD (74 atoms): 495 s on 16 vCPUs (AMD EPYC).", "relaxations with a learned potential, and not DFT (74 atoms): 22 s on one shared H100.", "rev-vdW-DF2 relaxation of a slab, 6 runs (64 to 74 atoms): 78 to 1,140 s each on 16 vCPUs (AMD EPYC, Intel Xeon).", "rev-vdW-DF2 single point on a slab, with a search for lower electronic states, 3 runs (64 to 74 atoms): 123 to 252 s each on 16 vCPUs (AMD EPYC).", "r²SCAN+rVV10 single point on a slab, with a search for lower electronic states, 2 runs (64 to 74 atoms): 794 to 859 s each on 16 vCPUs (AMD EPYC).", "optB88-vdW single point on a slab, with a search for lower electronic states, 2 runs (64 to 74 atoms): 236 to 463 s each on 16 vCPUs (AMD EPYC, Intel Xeon).", "RPBE single point on a slab, with a search for lower electronic states, 2 runs (64 to 74 atoms): 187 to 445 s each on 16 vCPUs (Intel Xeon).", "rev-vdW-DF2 force constants of an adsorbate by finite differences in the DFT code, 2 runs (74 atoms): 550 to 2,078 s each on 16 vCPUs (AMD EPYC, Intel Xeon)."]}